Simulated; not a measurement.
{"formula": "C14H17N3O2", "space_group": "P-1", "property": "electric field gradients and quadrupole couplings", "method": {"name": "r²SCAN+rVV10", "program": "dft", "known_error": "In our tests on 74 crystals, 83 quadrupole couplings of various elements lay typically 10% from the measured ones, and within 25% four times in five, though small ones can be far off."}, "notes": ["The gradients are for atoms at rest. Vzz is the tensor's principal value of largest size. A coupling is the size of eQVzz/h, for the isotope's tabulated quadrupole moment Q (Stone, IAEA, INDC(NDS)-0833, 2021). A site's number counts its element's sites in the structure's order.", "Our tests had no ²H, and no ¹⁴N in a molecule. Where water or a CH₃, NH₃ or NH₄ group turns, a measured coupling is an average, and can be far smaller.", "The remaining notes are on the crystal's structure and ground state.", "In a crystal of molecules, the gap in r²SCAN+rVV10 was typically 35 to 45% narrower than by G₀W₀ in our tests."], "caution": "Some of these results are doubtful; see the notes after them.", "values": {"sites": {"C1": {"Vzz_1e21_V_per_m2": 1.52, "asymmetry": 0.11}, "C2": {"Vzz_1e21_V_per_m2": 2.84, "asymmetry": 0.61}, "C3": {"Vzz_1e21_V_per_m2": 2.8, "asymmetry": 0.62}, "C4": {"Vzz_1e21_V_per_m2": 2.5, "asymmetry": 0.17}, "C5": {"Vzz_1e21_V_per_m2": 1.13, "asymmetry": 0.33}, "C6": {"Vzz_1e21_V_per_m2": -1.86, "asymmetry": 0.35}, "C7": {"Vzz_1e21_V_per_m2": -1.85, "asymmetry": 0.25}, "C8": {"Vzz_1e21_V_per_m2": -3.0, "asymmetry": 0.28}, "C9": {"Vzz_1e21_V_per_m2": 0.96, "asymmetry": 0.39}, "C10": {"Vzz_1e21_V_per_m2": 3.1, "asymmetry": 0.64}, "C11": {"Vzz_1e21_V_per_m2": 0.96, "asymmetry": 0.31}, "C12": {"Vzz_1e21_V_per_m2": 0.95, "asymmetry": 0.5}, "C13": {"Vzz_1e21_V_per_m2": -3.04, "asymmetry": 0.4}, "C14": {"Vzz_1e21_V_per_m2": 2.81, "asymmetry": 0.67}, "H1": {"Vzz_1e21_V_per_m2": 2.97, "asymmetry": 0.08, "isotope": "2H", "quadrupole_coupling_size_MHz": 0.205, "highest_NQR_line_MHz": 0.158}, "H2": {"Vzz_1e21_V_per_m2": 2.81, "asymmetry": 0.03, "isotope": "2H", "quadrupole_coupling_size_MHz": 0.194, "highest_NQR_line_MHz": 0.147}, "H3": {"Vzz_1e21_V_per_m2": 2.82, "asymmetry": 0.04, "isotope": "2H", "quadrupole_coupling_size_MHz": 0.195, "highest_NQR_line_MHz": 0.148}, "H4": {"Vzz_1e21_V_per_m2": 3.16, "asymmetry": 0.18, "isotope": "2H", "quadrupole_coupling_size_MHz": 0.218, "highest_NQR_line_MHz": 0.174}, "H5": {"Vzz_1e21_V_per_m2": 2.79, "asymmetry": 0.03, "isotope": "2H", "quadrupole_coupling_size_MHz": 0.193, "highest_NQR_line_MHz": 0.146}, "H6": {"Vzz_1e21_V_per_m2": 2.79, "asymmetry": 0.02, "isotope": "2H", "quadrupole_coupling_size_MHz": 0.193, "highest_NQR_line_MHz": 0.146}, "H7": {"Vzz_1e21_V_per_m2": 2.75, "asymmetry": 0.03, "isotope": "2H", "quadrupole_coupling_size_MHz": 0.19, "highest_NQR_line_MHz": 0.144}, "H8": {"Vzz_1e21_V_per_m2": 2.79, "asymmetry": 0.03, "isotope": "2H", "quadrupole_coupling_size_MHz": 0.193, "highest_NQR_line_MHz": 0.146}, "H9": {"Vzz_1e21_V_per_m2": 2.75, "asymmetry": 0.02, "isotope": "2H", "quadrupole_coupling_size_MHz": 0.19, "highest_NQR_line_MHz": 0.144}, "H10": {"Vzz_1e21_V_per_m2": 2.78, "asymmetry": 0.03, "isotope": "2H", "quadrupole_coupling_size_MHz": 0.192, "highest_NQR_line_MHz": 0.145}, "H11": {"Vzz_1e21_V_per_m2": 3.51, "asymmetry": 0.16, "isotope": "2H", "quadrupole_coupling_size_MHz": 0.242, "highest_NQR_line_MHz": 0.191}, "H12": {"Vzz_1e21_V_per_m2": 2.79, "asymmetry": 0.03, "isotope": "2H", "quadrupole_coupling_size_MHz": 0.193, "highest_NQR_line_MHz": 0.146}, "H13": {"Vzz_1e21_V_per_m2": 2.78, "asymmetry": 0.03, "isotope": "2H", "quadrupole_coupling_size_MHz": 0.192, "highest_NQR_line_MHz": 0.146}, "H14": {"Vzz_1e21_V_per_m2": 2.8, "asymmetry": 0.03, "isotope": "2H", "quadrupole_coupling_size_MHz": 0.193, "highest_NQR_line_MHz": 0.146}, "H15": {"Vzz_1e21_V_per_m2": 2.78, "asymmetry": 0.03, "isotope": "2H", "quadrupole_coupling_size_MHz": 0.192, "highest_NQR_line_MHz": 0.146}, "H16": {"Vzz_1e21_V_per_m2": 2.63, "asymmetry": 0.17, "isotope": "2H", "quadrupole_coupling_size_MHz": 0.182, "highest_NQR_line_MHz": 0.144}, "H17": {"Vzz_1e21_V_per_m2": 3.15, "asymmetry": 0.15, "isotope": "2H", "quadrupole_coupling_size_MHz": 0.218, "highest_NQR_line_MHz": 0.172}, "O1": {"Vzz_1e21_V_per_m2": 16.2, "asymmetry": 0.95, "isotope": "17O", "quadrupole_coupling_size_MHz": 10.0, "highest_NQR_line_MHz": 2.67}, "O2": {"Vzz_1e21_V_per_m2": 15.7, "asymmetry": 0.96, "isotope": "17O", "quadrupole_coupling_size_MHz": 9.69, "highest_NQR_line_MHz": 2.58}, "N1": {"Vzz_1e21_V_per_m2": -7.48, "asymmetry": 0.32, "Vzz_axis": "at 57° to its shortest bond (to C)", "isotope": "14N", "quadrupole_coupling_size_MHz": 3.7, "highest_NQR_line_MHz": 3.07}, "N2": {"Vzz_1e21_V_per_m2": -6.61, "asymmetry": 0.49, "Vzz_axis": "at 57° to its shortest bond (to C)", "isotope": "14N", "quadrupole_coupling_size_MHz": 3.27, "highest_NQR_line_MHz": 2.85}, "N3": {"Vzz_1e21_V_per_m2": -7.44, "asymmetry": 0.34, "Vzz_axis": "at 87° to the line to its nearest atom, an H", "isotope": "14N", "quadrupole_coupling_size_MHz": 3.68, "highest_NQR_line_MHz": 3.07}}}, "structure": {"cell": {"a": 7.697, "b": 9.656, "c": 9.657, "alpha": 79.53, "beta": 86.8, "gamma": 73.97}, "sites": [["C", "2i", -0.0043, 0.154, 0.0735], ["C", "2i", 0.0757, 0.0599, 0.1937], ["C", "2i", 0.1624, 0.7387, 0.9061], ["C", "2i", 0.1623, 0.8374, 0.6712], ["C", "2i", 0.1712, 0.5576, 0.3811], ["C", "2i", 0.2333, 0.6312, 0.0249], ["C", "2i", 0.2497, 0.9607, 0.1895], ["C", "2i", 0.2672, 0.5531, 0.1385], ["C", "2i", 0.2744, 0.3174, 0.2934], ["C", "2i", 0.3006, 0.4704, 0.2823], ["C", "2i", 0.297, 0.1079, 0.748], ["C", "2i", 0.3372, 0.2927, 0.8895], ["C", "2i", 0.4025, 0.882, 0.2011], ["C", "2i", 0.4116, 0.2086, 0.7699], ["H", "2i", 0.057, 0.15, 0.9708], ["H", "2i", 0.0315, 0.5662, 0.3568], ["H", "2i", 0.139, 0.3247, 0.259], ["H", "2i", 0.1755, 0.9163, 0.4643], ["H", "2i", 0.1885, 0.6675, 0.3698], ["H", "2i", 0.1583, 0.1736, 0.7252], ["H", "2i", 0.2011, 0.5009, 0.489], ["H", "2i", 0.1982, 0.3576, 0.8658], ["H", "2i", 0.2916, 0.2631, 0.4032], ["H", "2i", 0.2988, 0.0249, 0.8417], ["H", "2i", 0.3615, 0.7688, 0.5279], ["H", "2i", 0.3383, 0.2171, 0.9885], ["H", "2i", 0.3493, 0.0535, 0.6588], ["H", "2i", 0.373, 0.253, 0.2279], ["H", "2i", 0.4182, 0.3657, 0.9027], ["H", "2i", 0.4287, 0.6046, 0.7298], ["H", "2i", 0.4561, 0.3868, 0.6542], ["O", "2i", 0.4094, 0.3055, 0.6391], ["O", "2i", 0.4796, 0.4605, 0.3242], ["N", "2i", 0.0017, 0.9372, 0.679], ["N", "2i", 0.2429, 0.7333, 0.7796], ["N", "2i", 0.245, 0.8434, 0.5457]], "relaxed_in": "r²SCAN+rVV10", "starting_structure": "a measured one from the Crystallography Open Database"}, "ground_state": {"method": "r²SCAN+rVV10", "program": "dft", "energy_above_hull_meV_per_atom": 254, "magnetic_order": "none"}, "notes_on_the_results": {"notes": ["By Löwdin's projections, N1's p orbital along the axis of Vzz holds 1.58 electrons, and the two across it 1.19 each on average; N2's p orbital along the axis of Vzz holds 1.54 electrons, and the two across it 1.21 each on average; N3's p orbital along the axis of Vzz holds 1.66 electrons, and the two across it 1.29 each on average. These counts move charge from anions to cations, so they compare only between sites with like neighbours, and to about 0.03 electron. In our tests such counts followed large changes of a gradient, but not always those of about 10%.", "Where the asymmetry is near 1, Vzz's sign and axis say little.", "The remaining notes are on the crystal's structure and ground state.", "Its volume ends 6% smaller than in the measured structure from which it began. The calculation leaves out thermal and zero-point expansion."]}, "run_times": {"this_property": ["r²SCAN+rVV10 single point with electric field gradients (72 atoms, 60 k-points): 23 s on 16 vCPUs (AMD EPYC).", "r²SCAN+rVV10 single point (72 atoms, 60 k-points): 45 s on 16 vCPUs (AMD EPYC).", "Together these used 18 vCPU-minutes."]}}